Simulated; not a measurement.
{"formula": "Li3NdY2Se6", "space_group": "C2/m", "property": "relaxed structure and formation energy", "method": {"name": "r²SCAN", "program": "our DFT code", "known_error": "On compounds of trivalent lanthanides with 4f in the core in our tests, it missed measured volumes by 1.5% and five formation enthalpies by 0.1 eV per atom on average. Its competing phases and elements may have used any of our builds. Put on one zero, their energies agreed within 0.13 meV per atom in nine of ten, but about one magnetic run in fifty ended in another state."}, "notes": ["A learned potential took the relaxation's first steps, and DFT finished it. No distortion of lower symmetry was looked for, except any that an order of spins or orbitals brings, so the crystal may be unstable against one.", "The hull is built from a list of measured and predicted phases of these elements, in the same method. Most of those were relaxed by a learned potential and then loosely by DFT, which in a few left the potential's cell as it was.", "A label such as Li1 counts that element's sites, in the structure's order.", "Our list of phases has no other structure of this formula, so none was compared.", "Nd is calculated as trivalent, with its 4f electrons held in the core, so their moment and levels are left out. Its PAW file is pslibrary's, regenerated with an added f projector that was set by agreement with VASP.", "Holding 4f in the core leaves false steps in formation energy from one lanthanide to the next. The energy above the hull mostly cancels these steps. A frozen 4f shell overstates the lanthanides' contraction. In our r²SCAN tests against measured cells, insulators' volumes were typically 2% too large with Pr or Nd and 1 to 2% too small with Dy to Tm, against 0.5% too large with Y, La or Lu.", "The gap in r²SCAN is typically 20 to 30% too narrow, by our tests."], "values": {"formation_energy_eV_per_atom": -1.945, "energy_above_hull_meV_per_atom": 2, "band_gap_eV": 1.9, "gap_is_direct": false, "least_direct_gap_eV": 2.41, "density_g_per_cm3": 4.75, "volume_Å3_per_atom": 23.81, "magnetic_order_without_4f_moments": "none", "dimensions_of_bonding": 3, "is_polar": false, "nearest_neighbours_Å": {"Li–Se": 2.79, "Y–Se": 2.87, "Nd–Se": 2.94}, "neighbours": {"Li1": "6 Se (2 at 2.81 and 4 at 2.89 Å) [LiSe₆ octahedron, angles 87 to 93°]", "Li2": "6 Se (2 at 2.79, 2 at 2.89 and 2 at 2.91 Å) [LiSe₆ octahedron]", "Nd": "6 Se at 2.94 Å [NdSe₆ octahedron]", "Y": "6 Se at 2.87 Å [YSe₆ octahedron]", "Se1": "3 Li (1 at 2.81 and 2 at 2.91 Å), 2 Y at 2.87 Å and 1 Nd at 2.94 Å", "Se2": "3 Li (1 at 2.79 and 2 at 2.89 Å), 2 Y at 2.87 Å and 1 Nd at 2.94 Å"}, "lowest_mixture_of_other_formulas": [{"formula": "LiYSe2", "space_group": "R-3m", "share_of_atoms": 0.667, "formation_energy_eV_per_atom": -1.961, "structure_is_from": "the Materials Project"}, {"formula": "Nd2Se3", "space_group": "Pnma", "share_of_atoms": 0.208, "formation_energy_eV_per_atom": -2.213, "structure_is_by_analogy": true}, {"formula": "Li2Se", "space_group": "Fm-3m", "share_of_atoms": 0.125, "formation_energy_eV_per_atom": -1.429, "structure_is_from": "the Materials Project"}], "energy_above_that_mixture_meV_per_atom": 2}, "structure": {"cell": {"a": 7.118, "b": 12.333, "c": 6.926, "beta": 109.99}, "sites": [["Li", "2a", 0, 0, 0], ["Li", "4g", 0, 0.3305, 0], ["Nd", "2d", 0, 0.5, 0.5], ["Y", "4h", 0, 0.1665, 0.5], ["Se", "4i", 0.2432, 0, 0.7547], ["Se", "8j", 0.245, 0.1708, 0.2469]], "relaxed_in": "r²SCAN", "before_relaxation": {"source": "a calculated one from the Alexandria database", "space_group": "C2/m", "cell": {"a": 7.133, "b": 12.359, "c": 6.933, "beta": 110.02}, "sites": [["Li", "2a", 0, 0, 0], ["Li", "4g", 0, 0.3316, 0], ["Nd", "2d", 0, 0.5, 0.5], ["Y", "4h", 0, 0.1665, 0.5], ["Se", "4i", 0.2441, 0, 0.7566], ["Se", "8j", 0.2446, 0.1706, 0.245]]}}, "notes_on_the_results": {"notes": ["Through its 6 Se, each Li shares edges with 6 Li, 2 Nd and 4 Y, and corners with 2 Nd and 4 Y. Through its 6 Se, Nd shares edges with 6 Li and 6 Y, and corners with 6 Li. Through its 6 Se, Y shares edges with 6 Li, 3 Nd and 3 Y, and corners with 6 Li.", "The formation energy is relative to bcc Li, double hcp Nd, hcp Y (ferromagnetic in r²SCAN, unlike the real metal; the moments lower that metal by about 40 meV per Y atom) and trigonal Se.", "No moments survive from a start with parallel spins.", "The band gap is indirect, from Γ to the zone-boundary point k = (0, 1, 0). The least direct gap lies at the zone-boundary point k = (0.5, 0.5, −0.5). Here k is in the reciprocal axes of the conventional cell."]}, "run_times": {"relaxation_and_ground_state": ["The learned potential PET-OMat, first guess at the structure, which DFT may not use (12 atoms): 8 s on 4 vCPUs (Intel Xeon).", "Our DFT code, r²SCAN single point, 2 runs (12 atoms): 24 s (36 k-points, spin-polarised) and 28 s (135 k-points) on 4 vCPUs (Intel Xeon).", "Our DFT code, r²SCAN relaxation (12 atoms, 36 k-points, 6 steps): 26 s on 4 vCPUs (Intel Xeon).", "Our DFT code, r²SCAN single point with band energies (12 atoms, 36 k-points, bands at 65 k-points): 11 s on 16 vCPUs (Intel Xeon).", "Our DFT code, r²SCAN single point with band energies, 2 runs (12 atoms, 36 k-points): 18 s (bands at 15 k-points) and 26 s (bands at 32 k-points) on 4 vCPUs (Intel Xeon).", "Together these used 12 vCPU-minutes."]}}